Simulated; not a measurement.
{"formula": "Fe3Al", "space_group": "P6_3/mmc", "property": "relaxed structure and formation energy", "method": {"name": "r²SCAN", "program": "dft", "known_error": "On magnetic metals in our tests, it missed measured formation enthalpies by 0.08 eV per atom and volumes by 2% on average. Its competing phases and elements may have used any of our builds. Put on one zero, their energies agreed within 0.13 meV per atom in nine of ten, but about one magnetic run in fifty ended in another state."}, "notes": ["A learned potential took the relaxation's first steps, and DFT finished it. No distortion of lower symmetry was looked for, except any that an order of spins or orbitals brings, so the crystal may be unstable against one.", "The hull is built from a list of measured and predicted phases of these elements, in the same method. Most of those were relaxed by a learned potential and then loosely by DFT, which in a few left the potential's cell as it was.", "In our tests the cohesive energies of 22 transition metals missed by 0.4 eV per atom on average, and a compound carries its elements' errors in proportion.", "The states at the Fermi level are averaged over about 0.1 eV.", "The formation energy is relative to ferromagnetic bcc Fe and fcc Al.", "r²SCAN puts the magnetic metals Cr, Fe and Co too low in energy beside many of their compounds, so one that has been made can seem unstable, most of all where that element is among its competing phases. In our tests, the formation energies of CoSb, Co₂P, Zr₂Co, HfCo₂, FeGe, FeSi and Cr₃Si lay about 0.1 to 0.2 eV per atom above measured ones, but those of Pt's alloys with Cr or Fe (CrPt₃, FePt, FePt₃ and Fe₃Pt) lay about as far below.", "r²SCAN can give a metal moments that are too large, or that the real one lacks, and can choose the wrong order."], "caution": "Some of these results are doubtful; see the notes after them.", "structure": {"cell": {"a": 5.172, "c": 4.23}, "sites": [["Fe", "6h", 0.841, 0.682, 0.25], ["Al", "2c", "1/3", "2/3", 0.25]], "relaxed_in": "r²SCAN", "before_relaxation": {"source": "a calculated one from the Open Quantum Materials Database", "space_group": "P6_3/mmc", "cell": {"a": 5.163, "c": 4.172}, "sites": [["Fe", "6h", 0.8402, 0.6804, 0.25], ["Al", "2c", "1/3", "2/3", 0.25]]}}, "values": {"formation_energy_eV_per_atom": -0.138, "energy_above_hull_meV_per_atom": 50, "cohesive_energy_eV_per_atom": 4.53, "band_gap_eV": 0.0, "states_at_fermi_level_per_eV_per_atom": 0.46, "unenhanced_sommerfeld_coefficient_mJ_per_K2_per_mol_of_atoms": 1.08, "density_g_per_cm3": 6.59, "volume_Å3_per_atom": 12.25, "magnetic_order": "ferromagnetic", "kind_of_order_is_decided_in_this_method": true, "net_moment_μB_per_formula_unit": 7.34, "dimensions_of_bonding": 3, "is_polar": false, "nearest_neighbours_Å": {"Fe–Fe": 2.47, "Fe–Al": 2.59}, "neighbours": {"Fe": "8 Fe (2 at 2.47, 4 at 2.55 and 2 at 2.70 Å) and 4 Al (2 at 2.59 and 2 at 2.63 Å) [anticuboctahedron]", "Al": "12 Fe (6 at 2.59 and 6 at 2.63 Å) [anticuboctahedron]"}, "shortest_distances_of_other_pairs_Å": {"Al–Al": 3.66}, "lowest_mixture_of_other_formulas": [{"formula": "Fe2Al", "space_group": "P-3m1", "share_of_atoms": 0.5, "formation_energy_eV_per_atom": -0.227, "structure_is_from": "Alexandria"}, {"formula": "Fe5Al", "space_group": "C2/m", "share_of_atoms": 0.5, "formation_energy_eV_per_atom": -0.138, "structure_is_by_analogy": true}], "energy_above_that_mixture_meV_per_atom": 44}, "measured": ["Measured on Fe3Al (Fm-3m): band gap 0 eV (metallic, no gap).", "Measured on Fe3Al (DO3, Fm-3m): density 6.72 g/cm³ (listed for Cr-containing Fe3Al (about 5% Cr, minor Mo, Nb, Zr, B)).", "Measured on Fe3Al (DO3, Fm-3m): density 6720 kg/m³ (nominal Fe3Al, alloy listed with about 2.5 wt% Cr and 1 wt% Nb).", "Measured on Fe3Al (ordered bcc, Fm-3m): density 6.67 g/cm³.", "Measured on Fe3Al (Fm-3m): formation enthalpy -78 kJ/mol (assessed experimental data).", "Measured on Fe3Al (Fm-3m): saturation moment per atom 1.3 μB."], "notes_on_the_results": {"notes": ["The crystal lies 50 meV per atom above another structure of this formula, one from our own calculations in space group R-3m. That structure has a formation energy of −0.188 eV per atom and 12.2 Å³ per atom, and is listed with 8 atoms in its primitive cell. On its own mesh of k-points, that structure's gap is zero in r²SCAN.", "Another structure of this formula, one from the Materials Project in space group Fm-3m, lies 3 meV per atom below the crystal, which counts as a tie, and has nearly the same volume.", "The relaxed crystal is itself among the listed phases, one built by analogy with a form of Fe₃Ga."]}, "run_times": {"relaxation_and_ground_state": ["The learned potential PET-OMat, first guess at the structure, which DFT may not use (8 atoms): 13 s on 4 vCPUs (AMD EPYC).", "r²SCAN single point, 9 runs (8 atoms): from 6 s (441 k-points, light settings) to 20 s (441 k-points, spin-polarised, light settings) on 4 vCPUs (AMD EPYC), summing to 1.9 min.", "r²SCAN single point, 7 runs (16 atoms, spin-polarised): from 6 s (245 k-points, light settings) to 21 s (448 k-points) on 16 vCPUs (AMD EPYC), summing to 76 s.", "r²SCAN relaxation, 4 runs (spin-polarised): from 10 s (8 atoms, 576 k-points, 6 steps) to 22 s (16 atoms, 180 k-points, 9 steps) on 16 vCPUs, summing to 68 s.", "r²SCAN single point with band energies (8 atoms, 1,200 k-points, bands at 209 k-points, spin-polarised): 12 s on 16 vCPUs (AMD EPYC).", "Together these used 50 vCPU-minutes."]}}